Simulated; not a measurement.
{"property": "capture of carriers at a defect's level", "host": "β-Si₃N₄", "formula": "Si3N4", "space_group": "P6_3/m", "defect": "Pb on a site of Si", "symbol": "Pb_Si", "level": "(-1/-2)", "series": ["Capture at the levels of Pb_Si in β-Si₃N₄", "Capture at the (-1/-2) level of Pb_Si in β-Si₃N₄, alone and with a neighbouring defect", "Capture at the (-1/-2) level of defects on a site of Si in β-Si₃N₄", "Capture at the (-1/-2) level of Pb on a cation's site, in several hosts"], "method": "Every value is calculated by DFT, and not measured, in our plane-wave PAW DFT code. Each is under its method's name: the screened hybrid HSE06; DD-r²SCAN, which is r²SCAN with a share of 1/ε∞ = 0.248 of unscreened exact exchange; the middle-range hybrid HISS; or plain r²SCAN, whose gap is too narrow. The cell has 168 sites, on r²SCAN's lattice, with one mean-value k-point and smooth cutoffs centred on 480 eV (HSE06 and HISS) and 510 eV (DD-r²SCAN and r²SCAN). Each charge's start came from a search of many sites, shapes and spins in r²SCAN and HSE06. HSE06 relaxed those starts. To find two states that a downhill path joins, one charge's structure is then given the other charge and relaxed. Each method relaxed both states at those spins, and followed each along the line through the minima, with closed shells kept unpolarised. Lower electronic states were searched for at both minima's structures, and not at the other points. The points take a looser SCF tolerance than the default, which moved a test's energy by under 0.2 meV. Where the carrier leaves its orbital on the defect, the difference of the two curves is extended as a straight line. Levels have Kumagai and Oba's correction (Phys. Rev. B 89, 195205), and count from that method's own band edges. The ions beyond the cell are added, as a second vibration that a point charge displaces, to the relaxation energies, Huang–Rhys factors, light, barriers and cross-sections. Cross-sections follow Alkauskas, Yan and Van de Walle (Phys. Rev. B 90, 075202), on each method's anharmonic curves. All take HSE06's electron–phonon coupling with the bands within 26 meV of the edge, uncorrected for the cell's charge, and a point charge's Sommerfeld factor at HSE06's harmonic mean mass. That analysis is by our own code. There is no spin–orbit coupling, dispersion term, vibrational entropy or narrowing of the gap by vibrations.", "lab_check": {"result": "This kind missed most of the marks that were set before it was compared with measurements. Only its levels passed. The figures are HSE06's, mostly for Si, Ge and GaN, and no gate oxide or silicon nitride was checked.", "levels": "Passed in HSE06 and DD-r²SCAN, and missed in the other two. 55 of 57 were found, and missed by 0.13 eV on average (10% of the gap), and by up to 0.67. DD-r²SCAN's missed by 0.13, HISS's by 0.18 and r²SCAN's by 0.28. Differences within a host missed by 0.14 eV, which is 90% of their mean size, though those over 0.2 eV had the right sign in 93% of pairs. The only three in oxides (Ga₂O₃ and ZnO) were all about 0.4 eV too shallow (34 to 71% of their depth). HSE06's gaps of GaN and AlN are 8% too narrow, and the other hybrids' 5 to 16% too wide. Oxides' gaps may be further off.", "relaxation_energies": "Missed. 20 were too large by 0.17 eV on average (53% of the measured mean), as an offset and not a factor, and the other hybrids' were larger still. In GaN about 0.07 eV of that comes from how the measured ones are defined. Changes within a host were good to 28%, and those over 0.1 eV had the right sign in 96% of pairs. Ten phonon energies were 37% too low, largely as they leave out the ions beyond the cell.", "light": "Missed. All 16 energies were too low, by 0.45 eV on average (17%; DD-r²SCAN's missed by 12% and HISS's by 11%) and by up to 1.3 in ZnO, though changes over 0.2 eV within a host all had the right sign. Ten widths in GaN were within 11% on average, but their order was unreliable.", "cross_sections": "Missed badly. 30 of 44 got a value. The 16 that release under three times their relaxation energy were off by a median factor of 10, and by up to 10⁵. The other 14 were off by a median factor of about 6,000, and by up to 10¹⁰ or more, nearly all too low, as were all 7 at attractive centres.", "barriers": "Missed. The cross-sections' own had a value for only 11, which missed by 0.02 eV on average, or as much as their size. Of the 16 classical barriers on the curves, 8 were under 0.1 eV, and the rest were 0.12 to 2.3 eV. So a high barrier or a small cross-section here doesn't show that the real capture is slow."}, "known_error": "A random sample, of 69 levels of 25 defects, was repeated in HSE06 in a cell about twice as large, at one k-point. In gaps over 2 eV the levels moved by 0.3% of the gap on average, the relaxation energies by 1.5% of their mean and the barriers by 5% of theirs. In narrower gaps those were 1.3%, 7% and 27%, the last mostly in a few cases. Cross-sections typically moved under twofold, but at worst by over 10⁵ (in Ge). By the later, fuller set of those repeats, about one in nine distances between the minima, and one in seven Huang–Rhys factors, moved by 10% or more. Searching 26 crossings in all coordinates changed their barriers by about 20% of their mean, and lowered 5 by over 0.1 eV. In a small cell, VASP's HSE06 repeated 172 sums of the two relaxation energies to 0.3% of their mean in the wider gaps, and to 0.5% in the narrower. In one more it ended in another electronic state, and was 55% higher. A barrier that rests on an extended curve is rough. Searching 47 defects again, with three times the random moves, found a state that was over 0.1 eV lower at 5 of their 154 stable charges (3%), all in oxides.", "definitions": "Q is the mass-weighted distance along the straight line from the higher charge's minimum (x = 0) to the lower's (x = 1). A charge's relaxation energy is its energy at the other's structure above its own minimum. Its phonon energy is from the cell's curvature along Q about that minimum, and its Huang–Rhys factor counts the phonons in its relaxation. A barrier on the curves is the least classical energy at which the two states meet, with the carrier at its band's edge. Tunnelling or a crossing off the line can make a real activation energy far lower, and a repulsive centre's field adds to it. Marcus's is (released − λ)²/4λ, for the mean relaxation energy λ, where the two are within twofold. A capture is inverted if it releases more than the final charge's relaxation energy. Light's energies are vertical ones, between the level and that band's edge. They're given where they lie in the gap and both charges keep the carrier on the defect, and don't show that it glows. A width is at half height, for a Gaussian. It takes one vibration along the line for all those in the cell, and so is narrower than they would give wherever soft and stiff ones both take part. A cross-section is for direct capture by many phonons alone, into one final structure, and is the coefficient over √(3kT/m), with the density-of-states mass. It leaves out capture through excited or hydrogen-like states, other vibrations, Auger capture and light, so a real one can be far larger. The carrier is taken to be in its band, though many oxides trap holes by themselves. A host's atom between the sites, with an empty site beside it, has sometimes just swung aside by about 1 Å, with its bonds whole. A small v is a vacancy.", "notes_with_values_in_HSE06_unless_they_name_another_method": ["Some of these results are doubtful; see the notes after them."], "band_gap_eV": {"HSE06": 5.77, "DD-r²SCAN": 6.95, "HISS": 6.62, "r²SCAN": 4.99}, "level_above_valence_band_eV": {"HSE06": 2.43, "DD-r²SCAN": 3.05, "HISS": 3.13, "r²SCAN": 1.67}, "distance_between_the_minima_u½Å": {"HSE06": 26.56, "DD-r²SCAN": 26.31, "HISS": 26.2, "r²SCAN": 26.75}, "longest_move_of_an_atom_Å": {"HSE06": 1.78, "DD-r²SCAN": 1.76, "HISS": 1.75, "r²SCAN": 1.79}, "part_of_each_relaxation_energy_from_ions_beyond_the_cell_eV": 0.21, "states": [{"charge": -1, "net_spin_μB": 1, "structure_in_HSE06": "One Pb lies on a 4-fold site of Si, with 4 N at 2.13 to 2.15 Å.", "relaxation_energy_eV": {"HSE06": 1.06, "DD-r²SCAN": 1.21, "HISS": 1.4, "r²SCAN": 0.67}, "phonon_energy_meV": {"HSE06": 20, "DD-r²SCAN": 20, "HISS": 20, "r²SCAN": 19}, "Huang_Rhys_factor": {"HSE06": 45.0, "DD-r²SCAN": 52.0, "HISS": 61.0, "r²SCAN": 26.0}}, {"charge": -2, "net_spin_μB": 0, "structure_in_HSE06": "One Pb lies between the sites, with 4 N at 2.21 to 2.59 Å. A 4-fold site of Si is empty, 1.93 Å from the Pb.", "relaxation_energy_eV": {"HSE06": 2.85, "DD-r²SCAN": 2.89, "HISS": 2.85, "r²SCAN": 2.89}, "phonon_energy_meV": {"HSE06": 15, "DD-r²SCAN": 15, "HISS": 15, "r²SCAN": 15}, "Huang_Rhys_factor": {"HSE06": 180.0, "DD-r²SCAN": 180.0, "HISS": 180.0, "r²SCAN": 180.0}}], "electron_capture": {"reaction": "Pb_Si(-1) + e⁻ → Pb_Si(-2)", "centre": "repulsive", "energy_released_eV": {"HSE06": 3.33, "DD-r²SCAN": 3.9, "HISS": 3.49, "r²SCAN": 3.32}, "barrier_on_the_curves_eV": {"HSE06": "not found, as the level stops moving", "DD-r²SCAN": "not found, as the level stops moving", "HISS": "not found, as the level stops moving", "r²SCAN": "not found, as the level stops moving"}, "emitted_light_eV": {"HSE06": 0.49, "DD-r²SCAN": 1.01, "HISS": 0.64, "r²SCAN": 0.43}, "absorbed_light_that_frees_the_carrier_eV": {"HSE06": 4.4, "DD-r²SCAN": 5.11, "HISS": 4.89, "r²SCAN": 3.99}, "no_cross_section": "The curves give none."}, "hole_capture": {"reaction": "Pb_Si(-2) + h⁺ → Pb_Si(-1)", "centre": "attractive", "energy_released_eV": {"HSE06": 2.43, "DD-r²SCAN": 3.05, "HISS": 3.13, "r²SCAN": 1.67}, "barrier_rests_on_an_extended_curve_in": "HSE06, DD-r²SCAN and HISS", "barrier_on_the_curves_eV": {"HSE06": "0.5 to 0.9, by where the extension begins", "r²SCAN": "not found, as the level stops moving"}, "emitted_light_eV": {"HSE06": 1.37, "DD-r²SCAN": 1.84, "HISS": 1.73, "r²SCAN": 1.0}, "its_width_at_0_K_eV": {"DD-r²SCAN": 0.4, "HISS": 0.41}, "absorbed_light_that_frees_the_carrier_eV": {"HSE06": 5.28, "DD-r²SCAN": 5.94, "HISS": 5.98, "r²SCAN": 4.56}, "doubts_on_the_cross_section": "In HISS the curves cross close to the minimum at which the coupling was taken, where a coupling that is linear in the move vanishes, so the cross-section may be off tenfold or more, mostly by being too small. The coupling was taken at a minimum beyond the stretch over which the curves follow one orbital, so it may be another orbital's. The coupling is that of one of several orbitals of nearly the same energy, so the carrier's own may differ. An attractive centre often captures much faster through its hydrogen-like states.", "direct_multiphonon_cross_section_at_300_K_cm²": {"DD-r²SCAN": 1.6e-23, "HISS": 9.3e-23}, "its_range_among_the_hybrids_in_decades": 0.8, "in_HSE06": {"coupling_eV_per_u½Å": 0.013, "coupling_taken_at": "Pb_Si(-2)", "Sommerfeld_factor_at_300_K": 41.0}}, "agreement_between_methods": {"the_level_lies": {"in the gap's lower half": "HSE06, DD-r²SCAN, HISS and r²SCAN"}, "the_electron's_capture_is": {"inverted": "HSE06, DD-r²SCAN, HISS and r²SCAN"}, "the_hole's_capture_is": {"inverted": "HSE06, DD-r²SCAN, HISS and r²SCAN"}, "range_of_λ_among_the_hybrids_as_percent_of_its_mean": 8}, "atoms_in_HSE06": {"orbital_that_takes_the_carrier": "By Löwdin's projections at x = 0.5 and one k-point, which can make like atoms differ, it has 50% on Pb1 (mostly s), 15% on N1 (mostly p), 9% on N4 (mostly p) and 9% on N3 (mostly p), and 2% on the half of the atoms that is furthest from the defect.", "bonds_and_near_distances_that_change_most_Å_from_-1_to_-2": ["N2–Pb1 2.133 → 3.739", "N5–Pb1 3.160 → 2.590", "N4–Pb1 2.146 → 2.284", "N3–Pb1 2.146 → 2.283", "N1–Pb1 2.127 → 2.215", "Si1–N6 1.729 → 1.796"], "columns": "atom | place at x = 0, in Å from the defect's middle | move to x = 1, in Å | moments at x = 0 and 1, in μB | Bader charges likewise", "nearest_atoms": ["Pb1 | 0.00 0.00 0.00 | -1.40 -1.09 0.00 | 0.28 0.00 | 1.49 1.13", "N1 | 0.40 -2.09 0.00 | 0.24 0.13 0.00 | 0.10 0.00 | -2.18 -2.20", "N2 | 2.01 0.72 0.00 | -0.12 -0.02 0.00 | 0.09 0.00 | -2.16 -2.30", "N3 | -0.90 0.55 -1.87 | 0.09 -0.09 0.29 | 0.16 0.00 | -2.15 -2.21", "N4 | -0.90 0.55 1.87 | 0.08 -0.10 -0.29 | 0.16 0.00 | -2.15 -2.21", "N5 | -3.10 0.60 0.00 | -0.04 0.22 0.00 | 0.00 0.00 | -2.39 -2.37", "Si1 | 3.20 -0.45 -0.01 | -0.09 0.09 0.00 | 0.01 0.00 | 3.20 3.17", "N6 | 4.64 0.51 -0.01 | 0.01 0.06 0.01 | 0.01 0.00 | -2.40 -2.40"]}, "curves_in_HSE06": {"columns": "x | Q in u½Å | the cell's energy in eV above its own minimum, of Pb_Si(-1) | of Pb_Si(-2). Brackets mark a point that the curve leaves out, as one charge's electrons are changing their state there or before it, and a dash one that wasn't obtained.", "points": ["-0.24 | -6.36 | 2.644 | 5.296", "-0.18 | -4.91 | 1.434 | 4.053", "-0.13 | -3.40 | 0.626 | 3.230", "-0.08 | -2.07 | 0.214 | 2.821", "0.00 | 0.00 | 0.000 | 2.639", "0.10 | 2.66 | 0.255 | 2.968", "0.20 | 5.31 | 0.805 | 3.570", "0.30 | 7.97 | 1.306 | 3.984", "0.40 | 10.62 | 1.527 | 3.882", "0.50 | 13.28 | 1.473 | 3.303", "0.60 | 15.94 | 1.240 | 2.452", "0.70 | 18.59 | 0.950 | 1.533", "0.80 | 21.25 | 0.733 | 0.731", "0.90 | 23.91 | 0.695 | 0.190", "1.00 | 26.56 | (0.857) | 0.000", "1.09 | 28.86 | (1.074) | 0.144", "1.18 | 31.25 | – | 0.596", "1.27 | 33.78 | – | 1.392", "1.37 | 36.49 | – | 2.598"]}, "host_crystal": {"primitive_cell_Å": ["0.0000 0.0000 -2.9061", "3.8027 -6.5865 0.0000", "-7.6055 0.0000 0.0000"], "supercell_matrix": [[0, 2, 1], [0, 1, -1], [-4, -1, 0]], "nearest_image_Å": 13.2, "means_over_directions_in_r²SCAN": {"optical_permittivity": 4.02, "static_permittivity": 7.75, "mean_longitudinal_optical_phonon_meV": 130}, "masses_of_one_band_and_valley_in_HSE06": {"electron": {"density_of_states": 0.71, "harmonic_mean": 0.47}, "hole": {"density_of_states": 1.0, "harmonic_mean": 0.96}}}, "notes_on_the_results": {"notes_with_values_in_HSE06_unless_they_name_another_method": ["Pb_Si(-1) is never the lowest charge (a negative U), by at least 0.79 eV: 0 and -2 are equal at 3.22 eV from the valence band's edge.", "In Pb_Si(-2), Pb has left its site.", "When the lowest Pb_Si(-2) was given a hole, it relaxed to a state 0.29 eV above the lowest Pb_Si(-1).", "In HSE06, DD-r²SCAN, HISS and r²SCAN the level stops moving along the line before it reaches the conduction band. An excited state, which an extended curve may follow, or other motions could still take it there, so this doesn't show that electrons are captured slowly.", "In HSE06 and r²SCAN the carrier changes its orbital on the defect between the minima. The curves keep to one orbital, so barriers beyond that change are less sure.", "In HSE06, DD-r²SCAN, HISS and r²SCAN a curve has a hump between the minima, so the straight line is a poor path, and its barriers, phonon energies and cross-sections may be far off.", "In r²SCAN the level stops moving along the line before it reaches the valence band. An excited state, which an extended curve may follow, or other motions could still take it there, so this doesn't show that holes are captured slowly."]}, "run_times": ["HSE06 relaxation and search for lower electronic states in our DFT code, 4 runs (168 atoms): 15 to 27 s each on one H200.", "HSE06 in our DFT code: both charges' relaxations, the points of both curves, and the searches for lower electronic states (168 atoms): 162 s on one H200.", "HSE06 relaxation of the perfect supercell, and band edges in the primitive cell, in our DFT code (168 atoms): 27 s on one H200.", "HSE06 electron–phonon couplings with the band edges in our DFT code (168 atoms): 37 s on one H200.", "DD-r²SCAN in our DFT code: both charges' relaxations, the points of both curves, and the searches for lower electronic states (168 atoms): 238 s on one H200.", "DD-r²SCAN relaxation of the perfect supercell, and band edges in the primitive cell, in our DFT code (168 atoms): 17 s on one H200.", "HISS in our DFT code: both charges' relaxations, the points of both curves, and the searches for lower electronic states (168 atoms): 227 s on one H200.", "HISS relaxation of the perfect supercell, and band edges in the primitive cell, in our DFT code (168 atoms): 37 s on one H200.", "r²SCAN in our DFT code: both charges' relaxations, the points of both curves, and the searches for lower electronic states (168 atoms): 503 s on 32 vCPUs (AMD EPYC).", "r²SCAN relaxation of the perfect supercell, and band edges in the primitive cell, in our DFT code (168 atoms): 12 s on 32 vCPUs (AMD EPYC)."]}